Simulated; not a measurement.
{"formula": "KGe3As3", "space_group": "Pnma", "property": "band gap", "method": {"name": "HSE06, without phonons or spin–orbit coupling, but for the values that name the coupling", "program": "dft", "known_error": "In our tests on 150 semiconductors to which it gave 1 to 4 eV, HSE06 missed the measured gap by 0.3 eV on average, and was up to about 1 eV too narrow in ionic ones."}, "notes": ["HSE06's band edges were sought on its k-mesh, at points where the ground state's bands lie at or near their edges, and where its own levels pointed to a narrower gap. So a place that symmetry doesn't fix is usually taken from those bands, and is only rough.", "Coordinates of k are in the reciprocal axes of the conventional cell."], "values": {"band_gap_eV": 1.16, "gap_type": "indirect", "valence_top_at": "near k = (0, 0.08, 0)", "conduction_bottom_at": "near k = (0.3, 0, 0)", "least_direct_gap_eV": 1.3, "least_direct_gap_at": "near k = (0.17, 0, 0)", "band_gap_with_spin_orbit_eV": 1.16}, "structure": {"cell": {"a": 9.875, "b": 3.817, "c": 18.816}, "sites": [["K", "4c", 0.2367, 0.25, 0.0467], ["Ge", "4c", 0.0075, 0.25, 0.6305], ["Ge", "4c", 0.3267, 0.25, 0.3451], ["Ge", "4c", 0.3984, 0.25, 0.7457], ["As", "4c", 0.0231, 0.25, 0.8688], ["As", "4c", 0.1286, 0.25, 0.4203], ["As", "4c", 0.256, 0.25, 0.2221]], "relaxed_in": "r²SCAN+rVV10", "starting_structure": "a calculated one from the Materials Project"}, "ground_state": {"method": "r²SCAN+rVV10", "program": "dft", "energy_above_hull_meV_per_atom": 13, "band_gap_eV": 0.9, "magnetic_order": "none"}, "notes_on_the_results": {"notes": ["At their nearest, the two edges' k-points lie 0.23 Å⁻¹ apart.", "Spin–orbit coupling doesn't change the gap in r²SCAN on this structure, and so is taken not to change HSE06's.", "The remaining notes are on the crystal's structure and ground state.", "The crystal lies 13 meV per atom above another structure of this formula, one built by analogy with a form of KSi₃As₃, in space group Pbam."]}, "run_times": {"this_property": ["HSE06 single point with band energies (28 atoms, 18 k-points, bands at 10 k-points): 69 s on 32 vCPUs (AMD EPYC).", "r²SCAN single point (28 atoms, 12 k-points): 17 s on 4 vCPUs (AMD EPYC).", "r²SCAN single point (28 atoms, 72 k-points): 17 s on 16 vCPUs (AMD EPYC).", "r²SCAN single point with band energies, 2 runs (28 atoms, 32 k-points): 20 s (bands at 15 k-points) and 33 s (bands at 47 k-points) on 16 vCPUs (AMD EPYC).", "r²SCAN+SOC single point with band energies (28 atoms, 20 k-points, with a search for the band edges over many further k-points): 42 s on 16 vCPUs (AMD EPYC).", "Together these used 68 vCPU-minutes.", "Of these, the runs added for a study of the band edges with spin–orbit coupling (methods run: r²SCAN, r²SCAN+SOC) used 31 vCPU-minutes.", "A calculation may also rest on runs that weren't added for it."]}}